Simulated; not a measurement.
{"formula": "Y2V2O7", "space_group": "Fd-3m", "property": "core-level binding energy in X-ray photoemission", "of": {"line": "V 2p3/2"}, "method": {"name": "HSE06 without the valence electrons' spin–orbit coupling, with a core electron taken out of one atom in a supercell of 88 atoms, and the valence electrons relaxed (ΔSCF)", "program": "dft", "known_error": "In our tests without moments, this calculation in HSE06 put 15 measured lines of elements past Ti too low by 0.4 to 2.8 eV, so only differences between one element's crystals should be set against measurements."}, "notes": ["Counted from the valence band's top, an energy tells as much of that top as of the atom's charge, and a spectrum that is counted from the Fermi level would lie higher.", "Whether the hole leaves its atom in the same spin state wasn't checked.", "The energies are the calculation's own, with no measured line to set their scale. In the supercell, the DFT code's search for a lower state of the electrons was off. Satellites, vibrations and surfaces are left out.", "The remaining notes are on the crystal's structure and ground state.", "r²SCAN+U can choose the wrong magnetic order, or give one to a crystal that really has none.", "A U can give moments to a compound with one d electron that really has none, as it does the metal SrVO₃, and VO₂, whose ions really pair."], "caution": "Some of these results are doubtful; see the notes after them.", "values": {"binding_energy_from_the_valence_band_top_eV": null, "counted_from": "the valence band's top"}, "structure": {"origin_choice": 2, "cell": {"a": 10.002}, "sites": [["Y", "16c", 0, 0, 0], ["V", "16d", 0.5, 0.5, 0.5], ["O", "8a", 0.125, 0.125, 0.125], ["O", "48f", 0.4201, 0.125, 0.125]], "relaxed_in": "r²SCAN+U (U = 1 eV on V)", "starting_structure": "a calculated one from the Materials Project"}, "ground_state": {"method": "r²SCAN+U", "program": "dft", "energy_above_hull_meV_per_atom": 40, "magnetic_order": "ferromagnetic"}, "notes_on_the_results": {"notes": ["The hole leaves the supercell charged, and the permittivity with which that is corrected for couldn't be calculated. So the energies are too low, by up to about 1.5 eV in a supercell of the usual size, and aren't counted as this crystal's values. The range over the sites needs no such correction.", "These are the figures that aren't counted. V 512.86 eV.", "The spins were started in the crystal's ferromagnetic order, but without its U. The calculated moment on V, if it is real, would split the line into a multiplet. The hole's spin is lined up with it in the cheaper way, and only that one energy is given.", "The remaining notes are on the crystal's structure and ground state.", "Learned potentials relaxed some other structures of this formula and put them higher, and DFT didn't calculate them, so one may still be lower."]}, "run_times": {"this_property": ["HSE06 single point (22 atoms, 32 k-points, spin-polarised): 76 s on 16 vCPUs (AMD EPYC).", "PBEsol+U DFPT permittivity and Born charges with their ground state, stopped by an error (22 atoms, 5×5×5 k-mesh, spin-polarised): 13 s on 16 vCPUs (AMD EPYC).", "HSE06 ΔSCF core-level binding energy from a ground state and a core-hole run (88 atoms, 2×2×2 k-mesh, spin-polarised): 54 min on 32 vCPUs (AMD EPYC).", "r²SCAN+U single point, 2 runs (22 atoms, spin-polarised): 9 s (32 k-points) and 10 s (108 k-points) on 4 vCPUs (AMD EPYC).", "r²SCAN single point (22 atoms, 32 k-points, spin-polarised): 11 s on 4 vCPUs (AMD EPYC).", "r²SCAN ΔSCF core-level binding energy from a ground state and a core-hole run (88 atoms, 3×3×3 k-mesh, spin-polarised): 3.3 min on 16 vCPUs (AMD EPYC).", "Together these used 30 vCPU-hours."]}}